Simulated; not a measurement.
{"formula": "Be4B", "space_group": "P4/nmm", "property": "relaxed structure and ground state", "method": {"name": "PBEsol", "program": "dft", "in_general": "The crystal is relaxed with density functional theory in a plane-wave PAW code, using PBEsol, a GGA functional, with spin. DFT starts from a learned potential's guess (PET-MAD or PET-OMat) where that lies near the starting structure, and from the starting structure too where the guess goes far. A few collinear magnetic orders are tried wherever a moment survives, and the relaxation keeps the starting symmetry unless such an order lowers it. All this is at 0 K, for perfectly ordered crystals, without zero-point energy, spin–orbit coupling, a Hubbard U or long-range dispersion forces."}, "structure": {"origin_choice": 2, "cell": {"a": 3.337, "c": 6.978}, "sites": [["Be", "2a", 0.75, 0.25, 0], ["Be", "2c", 0.25, 0.25, 0.481], ["Be", "4f", 0.75, 0.25, 0.3048], ["B", "2c", 0.25, 0.25, 0.1693]], "relaxed_in": "PBEsol", "starting_structure": "a measured one from the Crystallography Open Database", "before_relaxation": {"space_group": "P4/nmm", "origin_choice": 2, "cell": {"a": 3.369, "c": 7.05}, "sites": [["Be", "2a", 0.75, 0.25, 0], ["Be", "2c", 0.25, 0.25, 0.481], ["Be", "4f", 0.75, 0.25, 0.304], ["B", "2c", 0.25, 0.25, 0.169]]}}, "values": {"volume_Å3_per_atom": 7.77, "density_g_per_cm3": 2.0, "formation_energy_eV_per_atom": -0.013, "band_gap_eV": 0.0, "magnetic_order": "none"}, "measured": ["Measured at an unlisted temperature: a = 3.369 Å and c = 7.050 Å (Becher and Schäfer, Zeitschrift für anorganische und allgemeine Chemie, 1962; COD 1511458). The relaxed volume is 2.9% smaller. In the measured cell, the relaxed fractional coordinates put every atom within 0.01 Å of its measured place."], "notes_on_the_results": {"notes": ["Relaxed Be₄B: space group P4/nmm, 10 atoms in the primitive cell, 7.77 Å³ per atom, 2.00 g/cm³", "Neighbours: Be1 has 4 B at 2.04 Å and 6 Be (2 at 2.13 and 4 at 2.36 Å) [BeB₄ tetrahedron]. Be2 has 12 Be (4 at 2.07, 4 at 2.24 and 4 at 2.37 Å) and 1 B at 2.18 Å. Be3 has 2 B at 1.92 Å and 9 Be at 2.07 to 2.36 Å. B has 9 Be (4 at 1.92, 4 at 2.04 and 1 at 2.18 Å).", "Formation energy: −0.013 eV per atom, from hcp Be (space group P6_3/mmc) and α-rhombohedral B (space group R-3m).", "Magnetism: no moments survive from a start with parallel spins.", "Band gap (PBEsol): none, so it is a metal. The density of states at the Fermi level, averaged over about 0.1 eV, is 0.09 per eV per atom."]}, "run_times": {"this_calculation": ["PBEsol single point, 4 runs (10 atoms): from 4 s (432 k-points, light settings) to 7 s (1,152 k-points) on 4 vCPUs (Intel Xeon), summing to 23 s.", "PBEsol relaxation (10 atoms, 486 k-points, 7 steps): 9 s on 4 vCPUs (Intel Xeon).", "PBEsol relaxation (10 atoms, 1,152 k-points, 6 steps): 4 s on 16 vCPUs (AMD EPYC).", "PBEsol single point with band energies (10 atoms, 576 k-points, bands at 270 k-points): 9 s on 4 vCPUs (Intel Xeon).", "Together these used 3.8 vCPU-minutes."]}}